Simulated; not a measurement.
{"formula": "CaCr2S4", "space_group": "Imma", "property": "Bader charges", "method": {"name": "r²SCAN, with Bader's analysis of the density", "program": "our DFT code", "known_error": "In our tests on over 100 crystals, our DFT code's and VASP's mean charges of an element differed by 0.01 e in the median, and by about 0.3 e at most, in perchlorates, where our DFT code's match a calculation with all the electrons."}, "notes": ["Sites are numbered by element in the order of the structure's list, and are given only where an element's atoms differ by 0.05 e or more.", "A Bader charge is not an oxidation state: in a salt it's usually smaller, and in an alloy it also counts how the atoms share the space.", "Our own script averages the atoms' charges, and gives any maximum of the density on a bond between two like atoms of a non-metal or metalloid to those atoms.", "The remaining notes are on the crystal's structure and ground state.", "r²SCAN can choose the wrong magnetic order, or give one to a crystal that really has none."], "caution": "The crystal's structure or ground state is in some doubt; see the notes after the results.", "values": {"mean_charges_e": {"Ca": 1.49, "Cr": 1.41, "S": -1.08}, "charges_of_unlike_sites_e": {"Cr1": 1.44, "Cr2": 1.39, "S1": -1.04, "S2": -1.12}, "mean_basin_volumes_Å3": {"Ca": 12.5, "Cr": 10.0, "S": 26.0}}, "structure": {"cell": {"a": 7.258, "b": 7.403, "c": 10.183}, "sites": [["Ca", "4a", 0, 0, 0], ["Cr", "4b", 0, 0, 0.5], ["Cr", "4c", 0.25, 0.25, 0.25], ["S", "8h", 0, 0.0277, 0.2642], ["S", "8i", 0.2209, 0.25, 0.4905]], "relaxed_in": "r²SCAN", "starting_structure": "a calculated one from the Alexandria database"}, "ground_state": {"method": "r²SCAN", "program": "our DFT code", "energy_above_hull_meV_per_atom": 51, "magnetic_order": "ferromagnetic"}, "notes_on_the_results": {"notes": ["The remaining notes are on the crystal's structure and ground state.", "The gap depends on the magnetic order: on the k-points of the final runs in r²SCAN, an order with opposed spins at +12.1 meV per Cr has a gap about 0.4 eV wider than the given order's.", "Without a U, the gap in r²SCAN of a compound with moments on an open d shell can be several times too narrow."]}, "run_times": {"this_property": ["Our DFT code, r²SCAN single point with Bader charges (14 atoms, 192 k-points, spin-polarised): 21 s on 16 vCPUs (AMD EPYC)."]}}